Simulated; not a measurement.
{"formula": "PdCuZn", "space_group": "I4mm", "property": "optical response and colour of a metal", "method": {"name": "r²SCAN", "program": "dft", "known_error": "In our tests on 21 metals, its reflectance near 633 nm missed the measured one by 4 percentage points in the median, but by 19 to 28 in copper, TiN and AuAl₂, and in an earlier test by 38 in VN."}, "notes": ["The spectrum is that of independent particles, without local fields or spin–orbit coupling. The free electrons' damping isn't calculated, but taken as 0.1 eV. The transitions between bands are smeared by 0.1 eV, and their lifetimes, which would smooth peaks and dips, are left out.", "A reflectance is a flat surface's at normal incidence, and the colour is that of its mirror reflection in daylight. They and ε are means over polarisations. The film is free-standing and has that mean ε, and the sunlight is AM1.5G. The sphere is far smaller than the wavelength, and a value for a range is a mean over photon energy.", "r²SCAN puts the filled d bands of Cu too high, so any transitions from them begin too low, in a true metal by some tenths of an eV.", "The lowest plasmon is taken as the first energy at which ε₁ rises through zero with an ε₂ under 2, or under 5 if that zero is sharp. The strongest peak of energy loss can lie far higher. Over 8 eV ε₁ often grazes zero, so the plasmon can be many eV wide, and another zero could have counted. Its energy hasn't been tested against measurement."], "values": {"unscreened_plasma_energy_of_free_electrons_eV": 7.16, "least_unscreened_plasma_energy_over_polarisations_eV": 6.78, "polarisation_of_plasmon_and_onset": "along c", "lowest_plasmon_eV": 11.98, "interband_onset_eV": null, "reflectance_percent": {"450 nm": 56, "550 nm": 62, "633 nm": 66, "650 nm": 68}, "permittivity_at_633_nm": {"ε1": -9.4, "ε2": 11}, "interband_ε2": {"0.5 eV": 71, "0.75 eV": 38, "1 eV": 21, "1.25 eV": 14, "1.5 eV": 11, "2 eV": 10, "3 eV": 6.8, "5 eV": 7.3}, "plasmonic_quality_−ε1/ε2_at_633_nm": 0.87, "colour_CIELAB": {"L*": 83, "a*": 0, "b*": 6, "C*": 6}, "sunlight_absorbed_by_an_opaque_piece_percent": 27, "daylight_through_a_10_nm_film_percent": 35, "width_of_hyperbolic_range_eV": 0.0, "absorption_of_a_small_sphere_in_water_um2_per_um3": {"400 to 700 nm": 27, "700 to 1350 nm": 3.4}, "mean_interband_ε2_from_800_to_2500_nm": 27}, "structure": {"cell": {"a": 2.946, "c": 9.105}, "sites": [["Pd", "2a", 0, 0, 0], ["Cu", "2a", 0, 0, 0.3242], ["Zn", "2a", 0, 0, 0.6712]], "relaxed_in": "r²SCAN", "starting_structure": "a calculated one from the Alexandria database"}, "ground_state": {"method": "r²SCAN", "program": "dft", "energy_above_hull_meV_per_atom": 102, "magnetic_order": "none"}, "notes_on_the_results": {"notes": ["The free electrons' plasma energy is 7.16 eV (6.8 across c and 7.9 along c). The plasmon is given for light polarised along c, where the crystal conducts best. That polarisation's ε₁ first rises through zero at 4.48 eV, but with an ε₂ of 4.9 that is too damped to count as a plasmon. With such a loss a zero counts only if its width is under a fifth of its energy, and this one's width is 1.59 eV. The lowest zero that is sharp, or has little loss, is the plasmon at 11.98 eV.", "Up to 8 eV, the mean ε₂ of the transitions between bands has a local peak of 7.3 at 5.0 eV. For light polarised along c, the ε₂ of the transitions between bands is already over 1 at 0.3 eV, the lowest energy that is looked at, so no onset is given. A clear window, in which it stays under 1 just above the plasmon, is looked for only where the plasmon lies under 5 eV.", "At 633 nm, by axis, ε is −7.5 + 11i across c and −13 + 10i along c. Depending on the polarisation, it reflects 61% across c and 74% along c, a contrast of 13 points.", "The absorption of a small sphere of it in water has no strong, clear peak between 0.5 and 5 eV, but rises to 59 μm² per μm³ by 5 eV. The sphere's plasmon needs ε₁ near −3.5 and a small ε₂.", "From 3.82 eV to 4.48 eV, ε₁ is negative for one polarisation and positive for another, and that is the widest of several such stretches. But to count as hyperbolic it has to be larger in size than ε₂ in both, and no such range is 0.05 eV wide. Within that stretch it comes nearest at 4.20 eV, where ε is 1.3 + 6.2i across c and −1.1 + 5.3i along c."]}, "run_times": {"this_property": ["r²SCAN single point with independent-particle optics (3 atoms, 1,728 k-points, 45 bands, k·p interpolation between the k-points): 58 s on 4 vCPUs (Intel Xeon)."]}}